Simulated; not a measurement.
{"step": "Ni(CH2CHCH2)(Cp)* → Ni(CH2CCH2)(Cp)* + H*", "covered_by": "CH3*, 6 in the cell, or 5.7 a nm²", "abbreviations": {"Cp": "cyclopentadienyl, C5H5"}, "face": "δ-Ni₂Si(100)", "about": "Part of a network of reactions for the thermal atomic layer deposition of Ni2Si on itself. The slab was cut from the crystal at rev-vdW-DF2's lattice (a = 5.016, b = 3.715, c = 7.040 Å), and is 6.9 Å thick, with its lowest 44% of atoms held and Ni outermost. In rev-vdW-DF2 it had the lowest surface energy, by only 1 to 3%, of 57 endings of 9 low-index faces that aren't polar, each in its smallest cell, at chemical potentials midway between those of the film's equilibria with its two neighbouring solids. In rev-vdW-DF2's tests of this slab with Cl, CO and an adatom, a finer k-mesh than the energies' moved an energy of adsorption by up to 0.007 eV (0.5%), a wider cell (where the site was the same) by 0.009 eV (0.7%), and more held layers by 0.07 eV (5.0%), where the percentages are of those energies' mean size. The film is taken to be this form of the crystal, though it may grow in another, or be amorphous.", "method": "Plane-wave PAW DFT in our DFT code. rev-vdW-DF2 made the structures and vibrations, from starts that learned potentials proposed, and r²SCAN+rVV10, optB88-vdW and RPBE are single points on those structures. optB88-vdW is close kin to rev-vdW-DF2, so their agreement shows little. RPBE has no dispersion, so it binds large fragments too weakly, to the slab and to each other. A star marks what is adsorbed. Energies are electronic, with no zero-point energy unless they say so. PET-MAD ran with D3 dispersion. The slab is Ni48Si24, with its lowest 32 atoms held, in a cell of 1.05 nm² by 27.5 Å, with a dipole correction. Its k-mesh is 2×2 shifted for structures and 3×3 for energies, which are extrapolated from a Gaussian smearing of 0.2 eV. Each energy had a search for lower electronic states. rev-vdW-DF2's also tested for a magnet, and the other methods have spin only where it found one. In a bond or a structure the slab's atoms are marked (s) and the layer's (l), and z is from the slab's highest atom under the layer alone. Atoms count as bonded within 1.22 times the sum of their covalent radii plus 0.1 Å, and hollows of different stacking aren't told apart. Wavenumbers are with the slab held still, so by the reduced mass the stretch of a bond to one of its atoms is too low, by up to about half where that atom is much the lighter. The layer is held still too, so the stretch of a heavy atom's bond to one of its light atoms can be several times too low. The layer's copies are spectators, and whatever the equation names is added to them. Every structure has that same count, which stay whole on the slab but are arranged anew, and its energy is taken against the layer alone, as its own search arranged it, which needn't be the lowest way. What is added can squeeze the spectators into the rest of a small cell, which can cost more than on a wide face at this coverage. Only a metal atom that is added, bare or in a complex, may bond to spectators, and not if one of its ligands is their like. Any other bond to one counts as another species, and so as another step. Whether such a layer would form, or last at a process's temperature, isn't tested here. Each reactant and product is at its lowest found, in a cell of its own with the whole layer. But Ni(CH2CHCH2)(Cp)* was sought by landing the free molecule, so a lower form may lie behind a barrier. A path may pass through such a form, and the values still count from the given one.", "the_layer_alone_in_rev-vdW-DF2": {"copies_by_their_bonds": {"C to 1 Ni and 1 Si": 2, "C to 2 Ni; H to 1 Ni": 2, "C to 1 Ni and 1 Si; H to 1 Ni": 2}}, "search": "The learned potential PET-MAD began 18 scans and 40 guesses with the bonds half made, tried tops in 112 further arrangements of the spectators, and refined the lowest. DFT tried 2 of its lowest paths, and a lower one may exist. Moves between sites, of the spectators too, are taken to be faster than the step.", "known_errors": ["Against 15 barriers of small molecules on Ru, Rh, Ir and NiAl, derived from measurements (three are those of functionals that match molecular beams, one of them RPBE), the mean absolute error was 0.41 eV (46% of the mean size) in rev-vdW-DF2, 0.50 (55%) in r²SCAN+rVV10, 0.35 (39%) in optB88-vdW and 0.16 (18%) in RPBE. On average rev-vdW-DF2 put the 7 from the gas 0.56 eV (77%) too low, the 5 splittings on the surface 0.29 eV (31%) too low and the 3 recombinations 0.28 eV (22%) too high. In rev-vdW-DF2, 29 differences between them of over 0.2 eV (0.87 on average) were 58% off, and 86% had the right sign. So rev-vdW-DF2 missed our pass mark (0.2 eV and 25%, with differences under 50% off and 85% right in sign). RPBE met it. Trends between faces are barely tested. No measured case had a halogen, a precursor or a large ligand, or was on Mo or a silicide.", "In all 26 whole reactions that were checked against tabulated enthalpies (of metal halides, carbonyls and RuO₄), all four methods put the way from the gaseous precursor to the film too far uphill, by a mean 1.6 to 1.9 eV a molecule (47% to 57% of the mean size). Their spread doesn't show this error, and how it's shared among the steps is unknown.", "That check is of clean faces. Among spectators only two values were checked, water's binding among O on Ru and CO's barrier to burning among O on Rh (with 0.44 of a layer, against the measured 0.5), and the mean absolute error was 0.18 eV (20% of the mean size) in rev-vdW-DF2, 0.33 (37%) in r²SCAN+rVV10, 0.18 (21%) in optB88-vdW and 0.27 (30%) in RPBE. These are too few for a pass.", "A lower arrangement may exist. A fragment that is no step's reactant has seldom had such a start.", "Of 161 random states and tops on covered faces, a search twice as long from another seed found one lower by over 0.1 eV for 29 (18%), by 1.12 eV at most, and only a higher one for 25. It found one for 1 of the 2 that had none.", "In 14 random cases with no spin in the narrower cells, VASP's r²SCAN+rVV10 gave the saddles' heights over their two ends within 0.008 eV of this program's on average (1.0% of their mean size), and 0.04 eV at worst."], "outcome": "The top is a saddle that was converged on DFT's forces, with a negative curvature along its mode. DFT relaxations from its two sides gave the structures before and after it. Those could stop at 0.05 eV/Å, so either may be a shelf and no true minimum.", "top_above_the_reactants_eV": {"covered": {"rev-vdW-DF2": 0.82, "r²SCAN+rVV10": 0.83, "optB88-vdW": 0.86, "RPBE": 0.86, "range": "0.04 eV, 5% of their mean size (0.04 eV without RPBE)"}, "clean": {"rev-vdW-DF2": 1.51, "r²SCAN+rVV10": 1.52, "optB88-vdW": 1.65, "RPBE": 1.68}}, "top_above_the_free_molecule_eV": {"covered": {"rev-vdW-DF2": 0.18, "r²SCAN+rVV10": 0.04, "optB88-vdW": -0.01, "RPBE": 1.53, "range": "1.54 eV, 350% of their mean size (0.19 eV without RPBE)", "signs": "too near zero to tell"}, "clean": {"rev-vdW-DF2": -1.75, "r²SCAN+rVV10": -2.04, "optB88-vdW": -1.45, "RPBE": 0.39}}, "rise_of_the_top_from_the_clean_face_eV": {"rev-vdW-DF2": 1.93, "r²SCAN+rVV10": 2.08, "optB88-vdW": 1.44, "RPBE": 1.14, "range": "0.94 eV, 57% of their mean size (0.64 eV without RPBE)", "signs": "agree"}, "rates": {"about": "By transition-state theory, at kT/h over the highest in free energy of the top and the two sides, with no tunnelling, diffusion or count of equivalent paths. Where two fragments meet, a constant is per site, and is to be multiplied by both coverages. The adsorbate's atoms vibrate harmonically on a rigid slab, with imaginary modes and those under 50 cm⁻¹ raised to that, which understates the entropy of what is loosely bound. They leave out the layer's own vibrations and the entropy of its arrangements. The products apart have no energy here, so no rise to them is counted.", "°C": [200, 300, 400], "forward": {"rev-vdW-DF2_zero_point_change_to_the_top_eV": -0.16, "rev-vdW-DF2_prefactor_over_the_top_at_300_°C_per_s": "3.4e+12", "log10_rate_constant_per_s": {"rev-vdW-DF2": [5.4, 6.7, 7.6], "r²SCAN+rVV10": [5.3, 6.6, 7.6], "optB88-vdW": [5.0, 6.4, 7.4], "RPBE": [5.0, 6.4, 7.3], "range": [0.4, 0.3, 0.3], "range_without_RPBE": [0.4, 0.3, 0.2]}}, "from_the_gas": {"about": "Of an ideal gas that is trapped at every collision, and then either leaves or takes this step, on 15 sites a nm². It assumes a free way to where the path begins, which may be a ready hole in the layer, so the real chance may be orders of magnitude lower.", "collisions_per_site_and_s_at_10_Pa": [6300.0, 5700.0, 5300.0], "log10_chance_per_collision_if_the_way_in_is_free": {"rev-vdW-DF2": [-5.9, -5.6, -5.4], "r²SCAN+rVV10": [-4.4, -4.4, -4.3], "optB88-vdW": [-3.8, -3.9, -3.9], "RPBE": [-20.2, -17.4, -15.5], "range": [16.4, 13.5, 11.6], "range_without_RPBE": [2.1, 1.7, 1.5]}}}, "in_rev-vdW-DF2": {"apart": {"Ni(CH2CHCH2)(Cp)*": "C to 1 Ni (×2)"}, "along_the_path": {"before": {"eV_against_the_top_on_the_structures_mesh": -0.64, "parting_C5–H6_Å": 1.13, "bonded": "C to 1 Ni; H to 1 Ni"}, "top": {"eV_against_the_top_on_the_structures_mesh": 0.0, "parting_C5–H6_Å": 1.76, "bonded": "C to 1 Ni; H to 1 Ni"}, "after": {"eV_against_the_top_on_the_structures_mesh": -0.14, "parting_C5–H6_Å": 2.4, "bonded": "C to 1 Ni; H to 2 Ni"}}, "at_the_top": {"bonds_to_the_slab_Å": {"C5–Ni(s)": [1.96], "H6–Ni(s)": [1.5]}, "own_bonds_Å": {"Ni1–C2": 1.96, "Ni1–C5": 1.99, "C2–C5": 1.43, "Ni1–C7": 1.97, "C5–C7": 1.43, "Ni1–C10": 2.1, "Ni1–C12": 2.12, "C10–C12": 1.45, "Ni1–C14": 2.16, "C12–C14": 1.42, "Ni1–C16": 2.09, "C14–C16": 1.43, "Ni1–C18": 2.12, "C10–C18": 1.42, "C16–C18": 1.44}, "bader_charge_e": -0.23, "bader_charges_e": {"Ni1": 0.57, "C2": -0.14, "C5": -0.2, "C7": -0.14, "C10": -0.11, "C12": -0.12, "C14": -0.1, "C16": -0.12, "C18": -0.1}, "work_function_eV": {"the_layer_alone": 3.9, "with_it": 4.12}, "wavenumbers_cm-1": "792i 39 50 69 75 91 122 139 218 243 259 311 323 408 441 459 476 560 569 583 707 743 761 771 811 821 824 868 875 902 907 927 981 1001 1004 1040 1042 1110 1165 1241 1272 1331 1340 1394 1412 1426 1429 1830 2955 2960 3049 3058 3128 3132 3143 3149 3157", "to_the_nearest_spectators_Å": ["H6–H(l) 1.84", "H15–H(l) 2.27", "H4–H(l) 2.37"], "structure_Å": "Ni1 0.00 0.00 3.61; C2 -1.63 -0.73 2.79; H3 -2.02 -1.43 3.54; H4 -2.37 -0.05 2.35; C5 -0.48 -1.10 2.02; H6 0.22 0.14 0.99; C7 0.54 -1.72 2.82; H8 0.25 -2.48 3.56; H9 1.54 -1.84 2.41; C10 1.13 0.20 5.37; H11 1.74 -0.60 5.79; C12 1.58 1.17 4.41; H13 2.59 1.25 4.01; C14 0.50 2.04 4.12; H15 0.51 2.90 3.46; C16 -0.64 1.56 4.84; H17 -1.64 1.99 4.81; C18 -0.23 0.46 5.67; H19 -0.86 -0.11 6.35; Ni(s) -0.33 -0.91 0.08; H(l) 1.83 0.96 1.36; H(l) -1.07 2.47 1.88; H(l) -4.37 -1.13 1.69"}}, "notes": ["Ni(CH2CHCH2)(Cp)* is bound differently on the clean face (Ni to 3 Ni and 2 Si; C to 2 Ni; C to 1 Ni (×5)), so the two faces' values are of unlike states.", "The two faces' tops are bound in unlike ways, so their difference includes a change of path.", "In RPBE the reactant lies above the free molecule at this structure, so barriers and rates from that state mean little there."], "doubts": ["The barrier to getting through the layer from the gas has no estimate here, and may be what limits this step.", "Some of these results are doubtful; see the notes after them."], "notes_on_the_results": {"doubts": ["Ni(CH2CHCH2)(Cp)* on the clean face has a ring that lies on the slab, and holds its Ni by only one carbon, so it's well on the way to splitting."]}, "run_times": ["a search for a fragment's layers with the learned potential PET-MAD (128 atoms): 4,449 s on 16 vCPUs (AMD EPYC).", "anneals by molecular dynamics, and relaxations with a learned potential, and not DFT (96 atoms): 133 s on one shared H100.", "relaxations with a learned potential, and not DFT (96 atoms): 2 s on one shared H100.", "rev-vdW-DF2 relaxation of a slab in our DFT code, 5 runs (96 atoms): 64 to 289 s each on 16 vCPUs (AMD EPYC, Intel Xeon).", "rev-vdW-DF2 single point on a slab in our DFT code, with a search for lower electronic states, 4 runs (96 to 115 atoms): 70 to 514 s each on 16 vCPUs (AMD EPYC, Intel Xeon).", "a search for a fragment's poses with the learned potential PET-MAD (91 atoms): 1,487 s on 16 vCPUs (AMD EPYC).", "a search for a step's saddles with the learned potential PET-MAD, 2 runs (91 to 115 atoms): 1,680 to 2,819 s each on 16 vCPUs (AMD EPYC, Intel Xeon).", "a search for a fragment's poses among spectators with the learned potential PET-MAD (115 atoms): 1,811 s on 16 vCPUs (Intel Xeon).", "rev-vdW-DF2 search for a saddle and its ends in our DFT code, with the learned potential PET-MAD choosing the steps (115 atoms): 1,166 s on 16 vCPUs (Intel Xeon).", "r²SCAN+rVV10 single point on a slab in our DFT code, with a search for lower electronic states, 2 runs (96 to 115 atoms): 335 to 412 s each on 16 vCPUs (Intel Xeon).", "optB88-vdW single point on a slab in our DFT code, with a search for lower electronic states, 2 runs (96 to 115 atoms): 66 to 170 s each on 16 vCPUs (AMD EPYC, Intel Xeon).", "RPBE single point on a slab in our DFT code, with a search for lower electronic states, 2 runs (96 to 115 atoms): 36 to 107 s each on 16 vCPUs (AMD EPYC, Intel Xeon).", "rev-vdW-DF2 force constants of an adsorbate by finite differences in our DFT code, 4 runs (115 atoms): 467 to 1,991 s each on 16 vCPUs (AMD EPYC, Intel Xeon)."]}